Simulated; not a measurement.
{"formula": "InHfS2", "space_group": "R3m", "property": "optical response and colour of a metal", "method": {"name": "r²SCAN", "program": "dft", "known_error": "In our tests on 21 metals, its reflectance near 633 nm missed the measured one by 4 percentage points in the median, but by 19 to 28 in copper, TiN and AuAl₂, and in an earlier test by 38 in VN."}, "notes": ["The spectrum is that of independent particles, without local fields or spin–orbit coupling. The free electrons' damping isn't calculated, but taken as 0.1 eV. The transitions between bands are smeared by 0.1 eV, and their lifetimes, which would smooth peaks and dips, are left out.", "A reflectance is a flat surface's at normal incidence, and the colour is that of its mirror reflection in daylight. They and ε are means over polarisations. The film is free-standing and has that mean ε, and the sunlight is AM1.5G. The sphere is far smaller than the wavelength, and a value for a range is a mean over photon energy. The dip is the lowest clear local minimum from 390 to 750 nm, and its place is only rough.", "The lowest plasmon is taken as the first energy at which ε₁ rises through zero with an ε₂ under 2, or under 5 if that zero is sharp. The strongest peak of energy loss can lie far higher."], "values": {"unscreened_plasma_energy_of_free_electrons_eV": 3.96, "least_unscreened_plasma_energy_over_polarisations_eV": 1.48, "polarisation_of_plasmon_and_onset": "across c", "lowest_plasmon_eV": 2.11, "interband_onset_eV": null, "width_of_clear_window_above_plasmon_eV": 0.0, "reflectance_percent": {"450 nm": 38, "550 nm": 14, "633 nm": 45, "650 nm": 49}, "permittivity_at_633_nm": {"ε1": 1.1, "ε2": 1.5}, "dip_in_reflectance": {"wavelength_nm": 560, "reflectance_percent": 13}, "interband_ε2": {"0.5 eV": 17, "0.75 eV": 28, "1 eV": 24, "1.25 eV": 9.6, "1.5 eV": 3.2, "2 eV": 1.2, "3 eV": 12, "5 eV": 5.8}, "colour_CIELAB": {"L*": 53, "a*": 33, "b*": -23, "C*": 40}, "sunlight_absorbed_by_an_opaque_piece_percent": 52, "daylight_through_a_10_nm_film_percent": 81, "width_of_hyperbolic_range_eV": 0.5, "absorption_of_a_small_sphere_in_water_um2_per_um3": {"400 to 700 nm": 18, "700 to 1350 nm": 8.7}, "mean_interband_ε2_from_800_to_2500_nm": 17}, "structure": {"cell": {"a": 3.557, "c": 25.935}, "sites": [["In", "3a", 0, 0, 0], ["Hf", "3a", 0, 0, 0.1639], ["S", "3a", 0, 0, 0.5551], ["S", "3a", 0, 0, 0.7725]], "relaxed_in": "r²SCAN", "starting_structure": "a calculated one from the Alexandria database"}, "ground_state": {"method": "r²SCAN", "program": "dft", "energy_above_hull_meV_per_atom": 70, "magnetic_order": "none"}, "notes_on_the_results": {"notes": ["The free electrons' plasma energy is 3.96 eV (4.7 across c and 1.5 along c). The plasmon is given for light polarised across c, where the crystal conducts best. With the transitions between bands, the lowest plasmon lies at 2.11 eV, where that polarisation's ε₁ rises through zero and ε₂, with the free electrons' part, is 1.5. By axis, the lowest plasmons are: 2.11 eV across c and none under 8 eV (a zero at 0.30 eV is too damped) along c.", "Up to 8 eV, the mean ε₂ of the transitions between bands has local peaks of 30 at 0.8 eV, 13 at 3.0 eV and 8.6 at 6.0 eV. For light polarised across c, the ε₂ of the transitions between bands is already over 1 at 0.3 eV, the lowest energy that is looked at, so no onset is given. It is over 1 at the plasmon, so no clear window, in which it would stay under 1, opens there.", "At 633 nm, by axis, ε is −2.3 + 1.9i across c and 8.0 + 0.76i along c. Depending on the polarisation, it reflects 56% across c and 23% along c, a contrast of 33 points.", "Between 0.5 and 5 eV, a small sphere of it in water absorbs with its most prominent peak at 1.92 eV, where its cross-section for each volume is 63 μm² per μm³ and ε is −3.0 + 2.1i for the polarisation that absorbs most. The sphere's plasmon needs ε₁ near −3.5 and a small ε₂.", "From 1.49 eV to 1.99 eV the crystal is hyperbolic: ε₁ is negative for one polarisation and positive for another, and in both larger in size than ε₂. The loss matters least at 1.59 eV, where ε is −9.1 + 3.1i across c and 4.4 + 1.4i along c. Its lower end is set by the positive ε₁, and just beyond it ε is 3.1 + 3.1i along c. Its upper end is set by the negative ε₁, and just beyond it ε is −1.6 + 1.7i across c."]}, "run_times": {"this_property": ["r²SCAN single point with independent-particle optics (4 atoms, 722 k-points, 361-point k-mesh for the optics, 60 bands, k·p interpolation between the k-points): 48 s on 4 vCPUs (Intel Xeon)."]}}